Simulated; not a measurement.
{"formula": "RuIrZnGe", "space_group": "F-43m", "property": "Mössbauer parameters", "of": {"nucleus": "99Ru"}, "method": {"name": "r²SCAN", "program": "dft", "known_error": "In our tests its isomer shifts missed 11 measured ones by 0.06 mm/s on average, of a range of 1.9."}, "notes": ["The parameters are for atoms at rest. Velocities are for the γ ray of 89.4 keV.", "The isomer shift is against Ru metal, from the density at the nucleus by a straight line that is fitted to the measured shifts of 11 sites. Four of those are complex ions, which we calculated in salts of our own choice.", "The values leave out spin–orbit coupling."], "values": {"sites": {"Ru": {"isomer_shift_mm_per_s": -0.69, "quadrupole_coupling_mm_per_s": 0}}}, "structure": {"cell": {"a": 5.996}, "sites": [["Ru", "4a", 0, 0, 0], ["Ir", "4b", 0.5, 0.5, 0.5], ["Zn", "4c", 0.25, 0.25, 0.25], ["Ge", "4d", 0.75, 0.75, 0.75]], "relaxed_in": "r²SCAN", "starting_structure": "a calculated one from the Alexandria database"}, "ground_state": {"method": "r²SCAN", "program": "dft", "energy_above_hull_meV_per_atom": 19, "magnetic_order": "none"}, "notes_on_the_results": {"notes": ["By Löwdin's projections, Ru's d orbitals hold 7.72 electrons. These counts move charge from anions to cations, so they compare only between sites with like neighbours, and to about 0.03 electron."]}, "run_times": {"this_property": ["r²SCAN single point with electric field gradients, 2 runs (4 atoms): 18 s (19×19×19 k-mesh) and 33 s (26×26×26 k-mesh) on 4 vCPUs (AMD EPYC).", "r²SCAN single point (4 atoms, 16×16×16 k-mesh): 16 s on 4 vCPUs (AMD EPYC).", "Together these used 4.5 vCPU-minutes."]}}